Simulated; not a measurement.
{"formula": "Ta9VO25", "space_group": "I-4", "property": "point defect", "of": {"defect": "O vacancy", "site": ["O", "8g", 0.1767, 0.7833, 0.0066]}, "method": {"name": "DD-RSH-CAM supercell at one k-point, with the atoms held where r²SCAN left them after a search in PBEsol, and corrected for its size", "program": "Our DFT code for the hybrid's energies, with VASP 6.6.1 for the search and the defect's orbitals, our DFT code for the band gap and the permittivities, and pydefect 0.10.1 for the correction", "known_error": "Seven anion vacancies' levels were 0.2 eV from measured ones on average. Those checks against measurement, and any on this hybrid's levels in the notes, took its energies from VASP, and weren't repeated with our DFT code's, which are used here."}, "notes": ["The remaining notes are on the crystal's structure and ground state.", "In our tests on thirteen oxides of pentavalent V, the gap in r²SCAN was from 13% narrower than the measured one to 30% wider, and more often wider."], "caution": "Some of these results are doubtful; see the notes after them.", "values": {"host_band_gap_eV": 5.29, "stable_charges": [2, 1, 0], "further_charges_may_be_stable": true, "transition_levels": [{"charges": "+2/+1", "above_valence_band_eV": 3.22, "below_conduction_band_eV": 2.06}, {"charges": "+1/0", "above_valence_band_eV": null, "below_conduction_band_eV": null}]}, "structure": {"cell": {"a": 15.734, "c": 3.828}, "sites": [["Ta", "2a", 0, 0, 0], ["Ta", "8g", 0.1033, 0.2201, 0.9984], ["Ta", "8g", 0.1184, 0.6764, 0.997], ["V", "2c", 0, 0.5, 0.25], ["O", "2b", 0, 0, 0.5], ["O", "8g", 0.0114, 0.7211, 0.9954], ["O", "8g", 0.052, 0.1157, 0], ["O", "8g", 0.0563, 0.4275, 0.4885], ["O", "8g", 0.1128, 0.2524, 0.4975], ["O", "8g", 0.1475, 0.6585, 0.5024], ["O", "8g", 0.1767, 0.7833, 0.0066]], "relaxed_in": "r²SCAN", "starting_structure": "a calculated one from the Materials Project"}, "ground_state": {"method": "r²SCAN", "program": "our DFT code", "energy_above_hull_meV_per_atom": 0, "magnetic_order": "none"}, "notes_on_the_results": {"notes": ["Charges from +2 to 0 were calculated, in a supercell of 105 atoms whose images lie 11.5 Å apart. There, at one mean-value k-point, away from Γ, VASP relaxed seven defect structures with PBEsol, and then, with r²SCAN, the best at each charge that the defect held. A relaxation stops, often at its first step in the second functional, once it is predicted to gain under 4 meV more in the first or 8 meV in the second, and that gain is counted. One that runs out of steps may have up to 50 meV left. The size correction (after Kumagai and Oba) uses a static permittivity of 35 to 55 by axis. Of three sites it is on the one that is lowest at a charge of +2, by 0.21 and 0.28 eV in PBEsol. Its other charges were started only there, and on another site its levels may differ. Of the seven sites that O has, only three were calculated.", "VASP then ran DD-RSH-CAM on two of the defect's structures and on the perfect cell, with the atoms held. Those are the states that were stable in r²SCAN or might become so, and the hybrid hasn't tested any other charge. The valence-band top is the perfect cell's highest level, moved by r²SCAN's step from its k-point to the true top, and the gap of 5.3 eV is DD-RSH-CAM's by our DFT code. These values leave out spin–orbit coupling, which hardly changes the ground state's gap. DD-RSH-CAM's share of exact exchange falls from 100% at short range to 21% at long range, which is the inverse of the crystal's electronic permittivity, and is half way between at 0.4 Å. Where a band edge is made of d levels whose shell isn't full, DD-RSH-CAM's gap can be far too wide: by 1 to 3 eV in the monoxides from MnO to NiO (Liu et al., 2020, J. Phys.: Condens. Matter 32, 015502). In our tests it is 0.7 eV too wide in TiO₂, whose shell is empty, and in LiCoO₂, whose cobalt has no moment, it is 6.5 eV where HSE06 gives 4.2. Our DFT code then ran each of VASP's DD-RSH-CAM supercells again, with its own PAW files, starting from VASP's spins, and sought no other spin. The hybrid's energies and forces, the potentials for its size corrections and the perfect cell's levels are all our DFT code's. VASP's runs give only the shapes and heights of the defect's orbitals, which decide whether a state counts, and the atoms' shares of the spin.", "As the Fermi level rises through the gap, the defect's charge goes from +2 to +1, then 0. (+2/+1) lies 3.22 eV above the valence-band top and 2.06 eV below the conduction-band bottom. (+1/0) isn't settled: at a charge of 0, a further electron may well be held like the one before it, but this method can't show by how much. It isn't known whether the defect can turn negative.", "Counting from the valence-band top, the study from r²SCAN's energies, in HSE06's gap of 4.0 eV, has (+2/+1) at 3.12 eV; (+1/0) not settled. That puts (+2/+1) 0.93 eV below HSE06's conduction-band bottom. That study's energy at a charge of +1 isn't plain r²SCAN's, whose self-interaction tends to spread a carrier. The trapped electron's energy is taken from its orbital, as calculated in the same structure without that carrier.", "At a charge of +2, its 2 nearest Ta (at first 1.91 Å away) move about 0.4 Å outwards. At a charge of +1, with one unpaired electron and 89% of the atoms' spin on one V, its 2 nearest Ta (at first 1.91 Å away) move about 0.4 Å outwards.", "At a charge of +1, DD-RSH-CAM leaves a force of 2.0 eV/Å, net of any in the perfect cell, on an atom, so that state might gain up to some tenths of an eV by relaxing. With self-interaction taken out, the study in r²SCAN traps an electron 0.93 eV from the conduction-band bottom, at a charge of +1. Methods can differ by half an eV or more on such a carrier, even on one structure."]}, "run_times": {"this_property": ["Our DFT code, r²SCAN DFPT permittivity and Born charges with their ground state (35 atoms, 24 k-points, further k-points of its own for the field's response): 47 s on 16 vCPUs (AMD EPYC).", "Our DFT code, RPA@r²SCAN dielectric matrix at one q-point with its ground state (35 atoms, 3 k-points, 1,977 empty bands, 150 eV screening cutoff): 2.6 min on 16 vCPUs (AMD EPYC).", "Our DFT code, DD-RSH-CAM single point (35 atoms, 24 k-points): 4.2 min on 16 vCPUs (AMD EPYC).", "Our DFT code, DD-RSH-CAM's screened stand-in single point with band energies (35 atoms, 24 k-points, bands at 3 k-points): 6.2 min on 16 vCPUs (AMD EPYC).", "Our DFT code, r²SCAN single point (35 atoms, 24 k-points): 26 s on 4 vCPUs (AMD EPYC).", "Our DFT code, HSE06 single point with band energies (35 atoms, 24 k-points, bands at 3 k-points): 5.2 min on 16 vCPUs (AMD EPYC).", "Our DFT code, r²SCAN single point with band energies (35 atoms, 40 k-points, bands at 4 k-points): 15 s on 16 vCPUs (AMD EPYC).", "Our DFT code, r²SCAN DFPT Γ-point phonons, permittivity and Born charges with their ground state (35 atoms, 24 k-points, further k-points of its own for the field's response): 2.6 min on 16 vCPUs (AMD EPYC).", "Our DFT code, r²SCAN DFPT Γ-point phonons with their ground state (35 atoms, 80 k-points): 4.8 min on 16 vCPUs (AMD EPYC).", "pydefect, finite-size charge corrections, 14 runs: 2 to 6 s each on 4 vCPUs, summing to 43 s.", "Our DFT code, DD-RSH-CAM single point of a supercell, 3 runs (1 k-point): from 7.0 min (105 atoms) to 77 min (104 atoms, spin-polarised) on 4 vCPUs (Intel Xeon), summing to 94 min.", "Its runs, timed or not, include those on the perfect crystal, and the semilocal search for the defect's structures."]}}